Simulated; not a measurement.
{"formula": "ZnAu2O4", "space_group": "I4_1/a", "property": "relaxed structure and formation energy", "method": {"name": "r²SCAN", "program": "our DFT code", "known_error": "On oxides and halides in our tests, it missed measured formation enthalpies by 0.07 eV per atom and volumes by 1% on average. Its competing phases and elements may have used one too. Put on one zero, their energies agreed within 0.13 meV per atom in nine of ten, but about one magnetic run in fifty ended in another state."}, "notes": ["The values with spin–orbit coupling rest on a further run, with no atom moved. All the others leave it out. In our tests on six compounds, our DFT code and VASP differed by 0.01 eV per atom on average in the coupling's effect on the formation energy.", "The hull is built from a list of measured and predicted phases of these elements, in the same method. Most of those were relaxed by a learned potential and then loosely by DFT, which in a few left the potential's cell as it was.", "In our tests the cohesive energies of 22 transition metals missed by 0.4 eV per atom on average, and a compound carries its elements' errors in proportion.", "The formation energy is relative to hcp Zn, fcc Au and O₂ molecules.", "The gap of an oxide of Zn, Cd, In or tetravalent Sn in r²SCAN is often half the real one."], "values": {"formation_energy_eV_per_atom": -0.56, "energy_above_hull_meV_per_atom": 49, "cohesive_energy_eV_per_atom": 3.37, "band_gap_eV": 1.7, "gap_is_direct": true, "least_direct_gap_eV": 1.7, "density_g_per_cm3": 10.38, "volume_Å3_per_atom": 11.96, "magnetic_order": "none", "formation_energy_with_spin_orbit_eV_per_atom": -0.586, "band_gap_with_spin_orbit_eV": 1.66, "least_direct_gap_with_spin_orbit_eV": 1.66, "dimensions_of_bonding": 3, "is_polar": false, "nearest_neighbours_Å": {"Au–O": 2.01, "Zn–O": 2.08}, "neighbours": {"Au": "4 O (2 at 2.01 and 2 at 2.02 Å) and 2 Au at 2.83 Å [AuO₄ square, angles 84 to 96°]", "Zn": "8 O (4 at 2.08 and 4 at 2.74 Å)", "O": "2 Au at 2.01 and 2.02 Å and 2 Zn at 2.08 and 2.74 Å"}, "shortest_distances_of_other_pairs_Å": {"Au–Zn": 3.42, "Zn–Zn": 3.85}, "lowest_mixture_of_other_formulas": [{"formula": "Au2O3", "space_group": "Fdd2", "share_of_atoms": 0.714, "formation_energy_eV_per_atom": -0.144, "structure_is_from": "the Materials Project"}, {"formula": "ZnO", "space_group": "P6_3mc", "share_of_atoms": 0.286, "formation_energy_eV_per_atom": -1.636, "structure_is_from": "the Materials Project"}], "energy_above_that_mixture_meV_per_atom": 11}, "structure": {"origin_choice": 2, "cell": {"a": 5.663, "c": 10.441}, "sites": [["Au", "8c", 0, 0, 0], ["Zn", "4b", 0, 0.25, 0.625], ["O", "16f", 0.1947, 0.0571, 0.8411]], "relaxed_in": "r²SCAN", "before_relaxation": {"source": "a guess, made by putting other elements into a structure that a learned potential had relaxed, and scaling its cell", "space_group": "I4_1/a", "origin_choice": 2, "cell": {"a": 5.876, "c": 9.658}, "sites": [["Au", "8c", 0, 0, 0], ["Zn", "4b", 0, 0.25, 0.625], ["O", "16f", 0.1466, 0.0216, 0.8283]]}}, "notes_on_the_results": {"notes": ["DFT reaches this structure both by itself and after a learned potential has taken the relaxation's first steps. No distortion of lower symmetry was looked for, except any that an order of spins or orbitals brings, so the crystal may be unstable against one.", "Through its 4 O, Au shares edges with 2 Zn, and corners with 4 Au (Au–O–Au 110°) and 4 Zn. Through its 8 O, Zn shares edges with 4 Au and 4 Zn, and corners with 8 Au.", "The crystal lies 49 meV per atom above another structure of this formula, one from our own calculations in space group C2/m. That structure has a formation energy of −0.609 eV per atom and 12.4 Å³ per atom, and is listed with 14 atoms in its primitive cell. On its own mesh of k-points, that structure's gap is 1.2 eV in r²SCAN.", "No moments survive from a start with parallel spins.", "The band gap is direct, at the zone-boundary point k = (0.5, 0, 0.5). Here k is in the reciprocal axes of the conventional cell."]}, "run_times": {"relaxation_and_ground_state": ["The learned potential PET-MAD, first guess at the structure, which DFT may not use (14 atoms): 12 s on 4 vCPUs (AMD EPYC).", "Our DFT code, r²SCAN single point, 4 runs (14 atoms): from 6 s (32 k-points) to 13 s (245 k-points) on 4 vCPUs (AMD EPYC), summing to 43 s.", "Our DFT code, r²SCAN relaxation, 3 runs (14 atoms): from 7 s (32 k-points, 2 steps) to 15 s (32 k-points, 7 steps) on 4 vCPUs (AMD EPYC), summing to 36 s.", "Our DFT code, r²SCAN single point with band energies, 3 runs (14 atoms, 4×4×4 k-mesh): from 10 s (bands at 15 k-points) to 16 s (bands at 63 k-points) on 4 vCPUs (AMD EPYC), summing to 40 s.", "Our DFT code, r²SCAN+SOC single point with band energies (14 atoms, 32 k-points, bands at 9 k-points): 7 s on 16 vCPUs (AMD EPYC).", "Together these used 11 vCPU-minutes."]}}